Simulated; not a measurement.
{"formula": "RbCoCl3", "space_group": "P6_3/mmc", "property": "band gap and magnetic moments under pressure", "method": {"name": "r²SCAN+U+rVV10 (U = 2.3 eV on Co), from cells of slightly less and more volume with the shape and atoms relaxed, at 0 K", "program": "dft", "known_error": "In our tests of r²SCAN on nine mostly stiff crystals without moments, the gap's dE/d ln V was on average 1.0 eV from the measured one and its dE/dP 7 meV per GPa, though a soft crystal's error per GPa can be many times that, and those tests say nothing of a magnet's slopes."}, "notes": ["The remaining notes are on the crystal's structure and ground state.", "In our tests on five chlorides and bromides, the gap in r²SCAN with a U was up to 1.5 eV too narrow.", "r²SCAN+U+rVV10 can choose the wrong magnetic order, or give one to a crystal that really has none."], "structure": {"cell": {"a": 6.951, "c": 5.897}, "sites": [["Rb", "2c", "1/3", "2/3", 0.25], ["Co", "2a", 0, 0, 0], ["Cl", "6h", 0.8378, 0.6756, 0.25]], "relaxed_in": "r²SCAN+U+rVV10 (U = 2.3 eV on Co)", "starting_structure": "a calculated one from the Materials Project"}, "values": {"gap_slope_with_pressure_meV_per_GPa": -65.9, "gap_slope_with_log_volume_eV": 1.57, "least_direct_gap_slope_with_log_volume_eV": 1.57, "log_moment_slope_with_log_volume": 0.05, "hydrostatic_bulk_modulus_GPa": 23.8}, "ground_state": {"method": "r²SCAN+U+rVV10", "program": "dft", "energy_above_hull_meV_per_atom": 0, "band_gap_eV": 2.94, "magnetic_order": "antiferromagnetic"}, "notes_on_the_results": {"notes": ["With 2% less and more volume (steps of 0.02 in ln V), and the shape and atoms relaxed, in the same magnetic order, the pressure changes by +0.50 and −0.45 GPa, which is a bulk modulus of 23.8 GPa. Each 1% of volume changes a by 0.37% and c by 0.27%.", "The r²SCAN+U+rVV10 gap changes by −32 meV when squeezed and by +30 meV when stretched, so dE/d ln V is 1.57 eV and dE/dP is −65.9 meV per GPa.", "The gap stays direct, so the least direct gap has nearly the same slope.", "The integral of the spin density's size, which is 0.58 μB per atom, changes by −0.11% when squeezed and by +0.10% when stretched, so d ln m/d ln V is 0.05."]}, "run_times": {"this_property": ["r²SCAN+U+rVV10 relaxation in a fixed cell, 6 runs (20 atoms, 80 k-points, spin-polarised): from 30 s (2 steps) to 81 s (3 steps) on 16 vCPUs, summing to 5.0 min.", "r²SCAN+U+rVV10 single point with band energies, 3 runs (20 atoms, 80 k-points, spin-polarised): from 24 s to 34 s (both of those: bands at 28 k-points) on 16 vCPUs (AMD EPYC), summing to 88 s.", "Together these used 1.7 vCPU-hours."]}}